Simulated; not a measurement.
{"formula": "Cu3POSe3", "space_group": "Cm", "property": "surface energy and band edges", "of": {"face": "(1 1 0)", "terminations": ["CuSe, with Cu at 0.54 Å beneath it as cut", "Se, with Cu at 0.74 Å beneath it as cut"]}, "method": {"name": "r²SCAN on a slab", "program": "dft"}, "notes": ["The cut breaks 9.6 Cu–Se (2.32 to 2.44 Å) bonds per nm², for the two new faces together.", "The slab's two sides differ, so its energy and stress are their means, and any pair of numbers is in the order of the terminations.", "The slab is bare and stoichiometric. A learned potential (PET-OMat) chose its cut.", "The remaining notes are on the crystal's structure and ground state.", "r²SCAN binds monovalent Cu in oxides too weakly against divalent Cu and the metal, by about 0.1 eV for each Cu atom in our test against measurement. So it makes Cu₂O unstable against CuO and Cu, though the real one is stable.", "r²SCAN puts Cu's and Ag's filled d levels too high, so such a compound's gap is typically 0.6 to 1.1 eV too narrow, and can close."], "caution": "Some of these results are doubtful; see the notes after them.", "structure": {"cell": {"a": 8.215, "b": 7.454, "c": 6.353, "beta": 129.07}, "sites": [["Cu", "2a", 0, 0, 0], ["Cu", "4b", 0.1694, 0.282, 0.5932], ["P", "2a", 0.6441, 0, 0.1264], ["O", "2a", 0.5835, 0, 0.31], ["Se", "2a", 0.9981, 0, 0.364], ["Se", "4b", 0.0346, 0.264, 0.8372]], "relaxed_in": "r²SCAN", "starting_structure": "a calculated one from the Open Quantum Materials Database", "slab": {"atoms": 40, "thickness_A": 24.2, "surface_cell": {"a": 5.55, "b": 6.18, "gamma": 65.3}}}, "values": {"mean_surface_energy_J_per_m2": null, "ionisation_energy_eV": null, "electron_affinity_eV": null}, "ground_state": {"method": "r²SCAN", "program": "dft", "energy_above_hull_meV_per_atom": 122, "magnetic_order": "none"}, "notes_on_the_results": {"notes": ["As cut, the slab seems to have an electric field inside, from a polar cut or from charge that passes between its sides, and it wasn't relaxed. Another termination of this face needn't have one. Such a field tilts a slab's levels, and makes its energy depend on its thickness. So its figures are unreliable, and none is given as a value."], "on_the_method": {"known_error": "None applies, since it gives no value."}}, "run_times": {"this_property": ["The learned potential PET-OMat, first guess at the structure, which DFT may not use (8 atoms): 9 s on 4 vCPUs (AMD EPYC).", "The learned potential PET-OMat, screening and relaxations of candidate slabs, 4 runs (at most 128 atoms): from 59 s (1 face) to 5.1 min (12 faces) on 16 vCPUs, summing to 8.7 min.", "r²SCAN single point, 21 runs: from 18 s (16 atoms, 105 k-points) to 6.0 min (80 atoms, 54 k-points, cell with vacuum) on 16 vCPUs, summing to 37 min.", "r²SCAN single point, 8 runs: from 23 s (8 atoms, 252 k-points) to 5.9 min (8 atoms, 1,260 k-points) on 4 vCPUs, summing to 15 min.", "r²SCAN relaxation in a fixed cell (24 atoms, 16 k-points, cell with vacuum, 6 steps): 65 s on 4 vCPUs (AMD EPYC 9R45).", "r²SCAN relaxation in a fixed cell, 9 runs (cell with vacuum): from 28 s (24 atoms, 16 k-points, 6 steps) to 5.7 min (80 atoms, 24 k-points, 7 steps) on 16 vCPUs, summing to 17 min.", "r²SCAN single point with band energies, 2 runs (40 atoms, cell with vacuum): 76 s (25 k-points, bands at 20 k-points) and 2.2 min (36 k-points, bands at 38 k-points) on 16 vCPUs (AMD EPYC).", "r²SCAN single point with band energies, 2 runs (8 atoms, bands at 1 k-point): 16 s (5×5×5 k-mesh) and 18 s (128 k-points) on 4 vCPUs (AMD EPYC).", "HSE06 single point with band energies (8 atoms, 5×5×5 k-mesh, bands at 2 k-points): 39 s on 16 vCPUs (AMD EPYC).", "HSE06 single point, 3 runs (cell with vacuum): from 56 s (24 atoms, 9 k-points) to 8.6 min (48 atoms, 12 k-points) on 16 vCPUs (AMD EPYC), summing to 12 min.", "Together these used 22 vCPU-hours.", "These runs were for 6 cuts of its faces together."]}}